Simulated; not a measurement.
{"formula": "Rh2Cd5", "space_group": "Pbam", "property": "relaxed structure and formation energy", "method": {"name": "r²SCAN", "program": "dft", "known_error": "On alloys and other crystals with few anions or none in our tests, it missed measured formation enthalpies by 0.05 eV per atom and volumes by 1.5% on average. Its competing phases and elements may have used any of our builds. Put on one zero, their energies agreed within 0.13 meV per atom in nine of ten, but about one magnetic run in fifty ended in another state."}, "notes": ["A learned potential took the relaxation's first steps, and DFT finished it. No distortion of lower symmetry was looked for, except any that an order of spins or orbitals brings, so the crystal may be unstable against one.", "The hull is built from a list of measured and predicted phases of these elements, in the same method. Most of those were relaxed by a learned potential and then loosely by DFT, which in a few left the potential's cell as it was.", "In our tests the cohesive energies of 22 transition metals missed by 0.4 eV per atom on average, and a compound carries its elements' errors in proportion.", "The states at the Fermi level are averaged over about 0.1 eV.", "A label such as Cd1 counts that element's sites, in the structure's order.", "The formation energy is relative to fcc Rh and hcp Cd.", "Our list of phases has no other structure of this formula, so none was compared."], "values": {"formation_energy_eV_per_atom": -0.203, "energy_above_hull_meV_per_atom": 0, "cohesive_energy_eV_per_atom": 2.52, "band_gap_eV": 0.0, "states_at_fermi_level_per_eV_per_atom": 0.4, "unenhanced_sommerfeld_coefficient_mJ_per_K2_per_mol_of_atoms": 0.93, "density_g_per_cm3": 9.65, "volume_Å3_per_atom": 18.88, "magnetic_order": "none", "dimensions_of_bonding": 3, "is_polar": false, "nearest_neighbours_Å": {"Rh–Cd": 2.75}, "neighbours": {"Rh": "10 Cd at 2.75 to 3.00 Å", "Cd1": "4 Rh at 2.79 Å and 8 Cd (2 at 3.00, 4 at 3.08 and 2 at 3.28 Å)", "Cd2": "4 Rh at 2.75 to 3.00 Å and 7 Cd at 2.79 to 3.18 Å", "Cd3": "4 Rh (2 at 2.75 and 2 at 2.95 Å) and 8 Cd at 2.88 to 3.28 Å"}, "shortest_distances_of_other_pairs_Å": {"Rh–Rh": 3.48}, "lowest_mixture_of_other_formulas": [{"formula": "RhCd2", "space_group": "P4/mmm", "share_of_atoms": 0.735, "formation_energy_eV_per_atom": -0.195, "structure_is_by_analogy": true}, {"formula": "Rh2Cd11", "space_group": "I-43m", "share_of_atoms": 0.265, "formation_energy_eV_per_atom": -0.14, "structure_is_by_analogy": true}], "energy_above_that_mixture_meV_per_atom": -22}, "structure": {"cell": {"a": 5.663, "b": 10.686, "c": 4.368}, "sites": [["Rh", "4g", 0.1419, 0.1444, 0], ["Cd", "2b", 0, 0, 0.5], ["Cd", "4g", 0.1637, 0.4024, 0], ["Cd", "4h", 0.1041, 0.7244, 0.5]], "relaxed_in": "r²SCAN", "before_relaxation": {"source": "a calculated one from the Materials Cloud three-dimensional crystals database, as copied in the data set Massive Atomic Diversity", "space_group": "Pbam", "cell": {"a": 5.61, "b": 10.6, "c": 4.329}, "sites": [["Rh", "4g", 0.1431, 0.1449, 0], ["Cd", "2b", 0, 0, 0.5], ["Cd", "4g", 0.164, 0.4027, 0], ["Cd", "4h", 0.0999, 0.7244, 0.5]]}}, "notes_on_the_results": {"notes": ["The relaxed crystal is itself among the listed phases, one from OQMD.", "No lower state came from starting with parallel or opposed spins."]}, "run_times": {"relaxation_and_ground_state": ["r²SCAN single point, 3 runs (14 atoms): from 17 s (144 k-points, light settings) to 22 s (40 k-points, spin-polarised) on 4 vCPUs (AMD EPYC), summing to 59 s.", "r²SCAN single point, 9 runs: from 12 s to 23 s (both of those: 14 atoms, 140 k-points, spin-polarised, light settings) on 16 vCPUs (AMD EPYC), summing to 2.5 min.", "r²SCAN relaxation (14 atoms, 168 k-points, 5 steps): 16 s on 16 vCPUs (AMD EPYC).", "r²SCAN single point with band energies (14 atoms, 168 k-points, bands at 177 k-points): 23 s on 16 vCPUs (AMD EPYC).", "Together these used 55 vCPU-minutes."]}}